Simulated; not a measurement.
{"formula": "PbTe", "space_group": "Fm-3m", "property": "point defect", "of": {"defect": "interstitial Pb"}, "method": {"name": "r²SCAN+rVV10 supercell at one k-point, searched from several starting structures in PBEsol, corrected for its size, and set against HSE06's band edges, with the energies of the states that are stable or nearly so from a larger supercell of 128 atoms", "program": "VASP 6.6.1, with our DFT code for the band edges and the permittivity, and pydefect 0.10.1 for the correction", "known_error": "This sort of defect wasn't checked systematically, but donors' levels deeper than 0.1 eV were 0.4 eV from measured ones on average, and anion vacancies' 0.6 eV; formation energies were 0.5 eV off for Schottky and Frenkel pairs, nearly all in halides, and a like calculation of neutral oxygen vacancies was 0.8 eV off; those tests had no larger supercell."}, "notes": ["Charges from +4 to 0 were calculated, in a supercell of 54 atoms whose images lie 13.8 Å apart. There, at one mean-value k-point, away from Γ, VASP relaxed nine defect structures with PBEsol, and then, with r²SCAN+rVV10, the best at each charge that the defect held. A relaxation stops, often at its first step in the second functional, once it is predicted to gain under 4 meV more in the first or 8 meV in the second, and that gain is counted. One that runs out of steps may have up to 50 meV left. The size correction (after Kumagai and Oba) uses a static permittivity of over 200.", "The remaining notes are on the crystal's structure and ground state.", "The ground state's two gaps alone don't show whether spin–orbit coupling has inverted the bands.", "Without spin–orbit coupling, the gap in r²SCAN+rVV10 of a compound of Pb, Bi or Po can be far wider than the real one, as it is in PbTe and Bi₂Te₃.", "With spin–orbit coupling a gap in r²SCAN+rVV10 is usually too narrow, unless the bands are inverted, so it needn't be nearer the real one than the gap without."], "caution": "Some of these results are doubtful; see the notes after them.", "structure": {"cell": {"a": 6.492}, "sites": [["Pb", "4a", 0, 0, 0], ["Te", "4b", 0.5, 0.5, 0.5]], "relaxed_in": "r²SCAN+rVV10", "starting_structure": "a measured one from the Crystallography Open Database"}, "values": {"host_band_gap_eV": 1.15, "stable_charges": null, "transition_levels": [{"charges": "+2/+1", "above_valence_band_eV": null, "below_conduction_band_eV": null}, {"charges": "+1/0", "above_valence_band_eV": null, "below_conduction_band_eV": null}], "formation_energy_with_fermi_level_at_valence_band_top_eV": {"+4": 0.79, "+3": 0.64, "+2": 0.5, "+1": null, "0": 2.6}, "formation_energy_with_fermi_level_in_mid_gap_eV": null, "growth_for_these_energies": {"favours_the_defect": "most", "chemical_potentials_from_elements_at_0_K_eV": {"Pb": 0.0}, "in_equilibrium_with": ["elemental Pb"]}, "opposite_growth": {"chemical_potentials_from_elements_at_0_K_eV": {"Pb": -0.98}, "in_equilibrium_with": ["elemental Te"], "adds_to_formation_energy_eV": 0.98}, "unpaired_electrons": {"+2": 0, "+1": 1, "0": 0}}, "ground_state": {"method": "r²SCAN+rVV10", "program": "our DFT code", "energy_above_hull_meV_per_atom": 0, "magnetic_order": "none"}, "notes_on_the_results": {"notes": ["Aligned by the mean electrostatic potential, HSE06's valence-band top lies 0.13 eV below r²SCAN+rVV10's, and its conduction-band bottom 0.01 eV above r²SCAN+rVV10's, whose gap is 1.02 eV with the supercell's settings. These values leave out spin–orbit coupling, which narrows the ground state's gap by 0.93 eV. Unless it is said below, a deep level stays put while those edges move, so its depth changes by that edge's shift.", "With r²SCAN+rVV10, VASP also relaxed the states that are stable or nearly so in a larger supercell, of 128 atoms whose images lie 18.4 Å apart, and corrected them likewise. That changed their energies by +0.06 eV at +4, −0.02 eV at +3, −0.04 eV at +2, 0.00 eV at +1 and −0.11 eV at 0. The results include those changes, while the structures, the relaxation that follows a capture and any other state's energy are the first cell's. Counting from the valence-band top, the first cell alone gave (+2/0) at 1.08 eV. Not all of that is settled.", "At a charge of 0 the electron has a wide orbital made of the band's own states, so that electron's energy is counted from the conduction-band bottom, and moves with it from r²SCAN to HSE06.", "At a charge of +2, it has 4 Te at 3.04 to 3.11 Å and 4 Pb at 3.23 to 3.29 Å. At a charge of 0, it has 4 Te at 2.93 to 3.36 Å and 4 Pb at 3.06 to 3.52 Å.", "The following capture's numbers are only for information, and aren't settled, since the energy of one of its two charges isn't. At a charge of 0 the defect can capture a hole from the valence-band top, which frees 0.95 eV. The atoms then move, by 9.5 amu^½ Å in mass-weighted distance, and give 0.10 eV to phonons, so the emission peaks at 0.86 eV. Of that relaxation, 0.06 eV is the correction for the cell's size, mostly for the ions' polarisation beyond it. The motion and its forces are only those within the cell. They relax too little within the cell for the phonons' energy to be told from noise, but by a classical estimate the band is 0.17 eV wide at half its height at 300 K. As it came, that energy is 16 meV, for a Huang–Rhys factor of 6.2, which is only for information. The two states' parabolas cross 1.9 eV up, which is the classical barrier to capture without light. Any error in HSE06's gap passes into these energies. This capture is at the level (+1/0), 0.95 eV above the valence-band top and 0.19 eV below the conduction-band bottom. That isn't among the levels above, since the state at a charge of +1 misses being stable by 0.09 eV where it comes nearest. In that state, with one unpaired electron and 30% of the atoms' spin on two Pb, it has 4 Te at 3.04 to 3.19 Å and 4 Pb at 3.16 to 3.29 Å.", "No run was made at a negative charge, since the search stops where PBEsol shows no level of the defect's own for more electrons, so such a state isn't ruled out. Not every starting structure settled in the search for a distortion that traps an electron at a charge of +4, so a lower state at a charge of +3 may have been missed.", "The charge +1 may be stable, since it gives way only to a state with a further electron in a wide orbital, which so small a cell favours. So its energy and levels aren't settled. That charge may be the lowest in mid-gap, so the energy there isn't settled.", "These numbers aren't settled, and are only for information. The charges that came out stable are +2 and 0. With the Fermi level at the valence-band top, the formation energy came out at 1.64 eV at a charge of +1. Counted from the valence-band top, the runs put the level (+2/0) at 1.05 eV. In mid-gap the formation energy came out at 1.65 eV.", "At a charge of +4 and +3, where it isn't stable, the last carriers may be the band's own, which only so small a cell holds near the defect. Each charge's spin was chosen in PBEsol, at a k-point that splits degenerate levels, so a higher one may be the true one. Only the nearest neighbours are listed, so longer bonds may be left out."]}, "run_times": {"this_property": ["Our DFT code, r²SCAN single point, 2 runs (2 atoms): 3 s (8×8×8 k-mesh) and 6 s (5×5×5 k-mesh) on 4 vCPUs (Intel Xeon).", "Our DFT code, r²SCAN single point with band energies, 3 runs (2 atoms): from 3 s (5×5×5 k-mesh, bands at 47 k-points) to 5 s (5×5×5 k-mesh, bands at 13 k-points) on 4 vCPUs, summing to 12 s.", "Our DFT code, HSE06 single point with band energies (2 atoms, 6×6×6 k-mesh, bands at 1 k-point): 8 s on 16 vCPUs (AMD EPYC).", "Our DFT code, r²SCAN DFPT Γ-point phonons, permittivity and Born charges with their ground state (2 atoms, 7×7×7 k-mesh, 11×11×11 k-mesh for the density and further k-points of its own for the field's response): 38 s on 4 vCPUs (AMD EPYC).", "Our DFT code, r²SCAN DFPT Γ-point phonons with their ground state (2 atoms, 11×11×11 k-mesh): 12 s on 4 vCPUs (AMD EPYC).", "pydefect, finite-size charge corrections, 18 runs: 2 s each on 4 vCPUs, summing to 36 s.", "Its runs, timed or not, include those on the perfect crystal, and any on an element, but not those behind its hull of competing phases."]}}